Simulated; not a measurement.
{"formula": "Ti4GeC2S", "space_group": "P-6m2", "property": "plasma frequency and Fermi velocity", "method": {"name": "r²SCAN", "program": "The DFT code and BoltzTraP2 26.3.1", "known_error": "In our tests on 28 metals, its plasma frequencies missed the measured ones by 13% in the median and were mostly too high, most of all in the magnets Fe and FeSn, at 1.7 and 2.6 times the measured."}, "notes": ["BoltzTraP2 interpolated the bands from 192 irreducible k-points. The sums over the Fermi surface are at 300 K, without spin–orbit coupling. The plasma frequency is Drude's, unscreened. All electrons are taken to have one mean free path λ, which isn't calculated. Correlations that make electrons heavier are left out."], "values": {"plasma_frequency_eV": 3.31, "rms_fermi_velocity_1e5_m_per_s": 3.64, "resistivity_times_mean_free_path_1e-16_ohm_m2": 17.6, "lowest_plasma_frequency_eV": 2.8, "highest_plasma_frequency_eV": 3.54, "resistivity_times_mean_free_path_along_best_axis_1e-16_ohm_m2": 15.7, "resistivity_times_mean_free_path_along_worst_axis_1e-16_ohm_m2": 22.8}, "structure": {"cell": {"a": 3.141, "c": 12.074}, "sites": [["Ti", "2g", 0, 0, 0.3592], ["Ti", "2h", "1/3", "2/3", 0.171], ["Ge", "1a", 0, 0, 0], ["C", "2i", "2/3", "1/3", 0.2636], ["S", "1d", "1/3", "2/3", 0.5]], "relaxed_in": "r²SCAN", "starting_structure": "a calculated one from the Open Quantum Materials Database"}, "ground_state": {"method": "r²SCAN", "program": "dft", "energy_above_hull_meV_per_atom": 8, "magnetic_order": "none"}, "notes_on_the_results": {"notes": ["The plasma frequency is 3.54 eV in the ab plane and 2.80 along c, with a root mean square of 3.31. On their own k-mesh, these sums have 0.41 states per eV and atom at the Fermi level.", "The resistivity times λ is 15.7 × 10⁻¹⁶ Ω m² in the ab plane and 22.8 along c, with a harmonic mean of 17.6."]}, "run_times": {"this_property": ["r²SCAN single point with band energies, 2 runs (8 atoms, 588 k-points): 18 s (bands at 81 k-points) and 26 s (bands at 192 k-points) on 4 vCPUs (AMD EPYC).", "r²SCAN single point with band energies (8 atoms, 588 k-points, bands at 320 k-points): 14 s on 16 vCPUs (AMD EPYC).", "BoltzTraP2, band interpolation and Boltzmann transport, 2 runs (8 atoms): 4 s (5 bands, 81 irreducible k-points) and 5 s (6 bands, 192 irreducible k-points) on 4 vCPUs (AMD EPYC).", "Together these used 7.3 vCPU-minutes."]}}